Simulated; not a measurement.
{"material": "amorphous SiO₂/largely crystalline HfO₂ with an oxide layer of 50% In and 50% Li", "family": "dipole layers between amorphous silica and largely crystalline hafnia", "design": {"dopant": "Li", "codopant": "In", "share": 50}, "added_cations_1e14_per_cm2": {"In": 3.63, "Li": 3.63}, "method": "Learned potentials made this structure. NEP89 quenched the two films, and PET-MAD relaxed them, and then, with every mass set to 25 u, melted the middle of the stack at 5000 K, held it at 3200 K for 4.5 ps, cooled it to 1400 K in 9 ps and then to 100 K, and relaxed it. r²SCAN at 500 eV (PAW, Γ point, dipole correction) then relaxed it for up to 12 steps, towards 0.12 eV/Å. Atoms tagged 0 stayed where the potentials put them, and those tagged 2 moved as one body. The undoped stacks' and crystalline oxides' values were calculated beforehand in the DFT code, with the same PAW files. A threshold shift is the vacuum step of a blank, which is the same stack with a layer of HfO₂, less this stack's.", "check_against_measurements": "This method missed its check: for six elements, differences between mean shifts were 0.32 V off, where 0.25 was allowed and predicting no change gives 0.44. That supports a large change's direction, and not its size. The other quantities are unchecked. No measured shift was compared for In. No measured shift was compared for Li.", "limits": "There is no silicon channel, gate metal or fixed charge, and the layer was put at the interface by hand. The potentials have no explicit long-range electrostatics. PET-MAD's energies favour large dipoles more than r²SCAN's do, so it probably exaggerates differences between layers. The slab's free faces can set its gap. The melt's height is fixed by an assumed volume for each oxide, which the added thickness mostly repeats.", "note": "This is one small glass. Its step scatters from glass to glass by 0.6 to 1.2 V, depending on the layer, so only the mean of many is a prediction. A state's shares are as the DFT code divides it among the atoms, and another division would give other shares.", "zero_of_the_shifts": "The blank only adds HfO₂ to HfO₂, which should shift nothing, yet its vacuum step lies 0.26 ± 0.05 V from that of the stack with no layer, for an unknown cause. So the zero of these shifts is unsure by about that much, and those from the blank were mostly more negative than the measured ones.", "threshold_shift_of_all_cells_V": {"mean": -0.662, "standard_error": 0.074, "cells": 127, "mean_from_the_stack_with_no_layer": -0.394}, "r2SCAN": {"vacuum_step_hafnia_less_silica_eV": -0.54, "slab_gap_eV": 3.361, "highest_filled_state_shares": {"O": 0.94, "Si": 0.04, "Hf": 0.0, "Li": 0.02, "In": 0.0}, "lowest_empty_state_shares": {"O": 0.55, "Si": 0.04, "Hf": 0.04, "Li": 0.02, "In": 0.35}, "threshold_shift_V": -0.426, "largest_force_left_eV_per_angstrom": 0.367, "dopants": {"In": {"effective_coordination_number": 4.35, "oxygen_bond_angstrom": 2.086, "share_of_its_oxygens_on_Si": 0.73, "share_of_its_oxygens_on_Hf": 0.33}, "Li": {"effective_coordination_number": 2.86, "oxygen_bond_angstrom": 1.993, "share_of_its_oxygens_on_Si": 0.69, "share_of_its_oxygens_on_Hf": 0.38}}, "Si_O_Si_bridges": 41, "oxygens_on_one_Si": 14, "O_O_bonds": 0}, "HSE06_on_that_structure": {"vacuum_step_hafnia_less_silica_eV": -0.612, "slab_gap_eV": 4.535}, "structure_from_the_learned_potentials": {"cell_angstrom": [10.5, 10.5, 28.0], "elements": "O Si Si Si O O O Si O O O O O O O Si O O Si Si O O Si O O Si O O Si O Si O Si O Si O O O Si O O O O O Si Si O O O Si O O O O Si O O Si O O O O O Si O Si O Si Si Si O O O O Hf O O O Hf Hf O Hf O Hf Hf O O Hf O O O O Hf O O O O Hf Hf O O O Hf O O Hf O O O O Hf O Hf Hf O O Hf Hf Hf O O O O O O O O O Hf O O Hf Hf Hf Hf O O O O Hf O O O O O O Li In O O In In O O Li Li Li In O O", "tags": "0001010110010101001110110111000101111000000100001001010101111010110001011212121111122222121211121222222211212221121212112122121111212212112221111111111111111111", "positions_angstrom": [[7.743, 0.365, 5.586], [9.655, 6.299, 8.205], [7.18, 1.645, 6.462], [7.287, 9.841, 11.666], [1.966, 5.513, 5.789], [2.643, 4.134, 9.642], [10.245, 7.582, 7.42], [2.113, 8.446, 10.107], [10.415, 3.038, 9.752], [6.762, 8.245, 5.392], [7.498, 1.3, 8.04], [9.777, 6.277, 13.024], [8.402, 5.485, 7.555], [8.578, 3.06, 11.936], [0.429, 5.288, 8.127], [0.609, 5.387, 13.164], [3.124, 0.401, 6.813], [3.268, 7.054, 7.551], [5.377, 7.215, 13.894], [2.353, 5.364, 10.666], [5.724, 9.702, 11.922], [9.973, 4.476, 5.835], [3.442, 1.71, 11.921], [5.759, 6.906, 12.317], [5.882, 6.712, 7.38], [5.162, 5.894, 11.174], [7.435, 10.147, 10.069], [10.223, 0.965, 11.17], [1.796, 0.036, 7.683], [5.55, 1.588, 6.262], [4.544, 6.226, 8.137], [0.756, 8.81, 10.867], [3.195, 3.532, 8.229], [9.293, 6.461, 9.756], [3.004, 5.803, 14.896], [6.21, 4.706, 11.002], [3.12, 2.859, 12.977], [1.057, 1.199, 8.577], [6.973, 10.341, 8.588], [4.412, 6.795, 5.253], [4.245, 4.676, 7.755], [9.366, 8.758, 5.401], [4.045, 2.17, 8.338], [2.09, 6.797, 9.929], [7.913, 9.271, 5.981], [8.308, 4.665, 6.158], [7.144, 5.593, 5.354], [2.264, 9.379, 8.728], [2.956, 6.82, 16.134], [2.872, 6.86, 5.973], [5.365, 10.351, 8.23], [8.17, 8.632, 12.126], [7.734, 9.245, 7.63], [3.426, 8.714, 11.061], [6.051, 6.814, 5.768], [1.039, 5.013, 11.597], [7.751, 3.126, 6.132], [9.225, 1.582, 12.297], [0.33, 4.053, 14.058], [5.768, 9.533, 17.058], [4.299, 8.511, 13.717], [1.903, 3.441, 7.217], [7.776, 0.749, 12.369], [0.908, 4.65, 6.694], [4.906, 6.538, 9.683], [4.206, 9.376, 12.302], [0.64, 10.018, 6.712], [0.274, 8.526, 6.221], [4.538, 0.976, 7.38], [0.772, 1.76, 10.135], [1.712, 7.989, 5.583], [1.864, 6.197, 13.799], [0.549, 9.384, 17.148], [1.993, 5.932, 20.926], [9.685, 2.416, 18.555], [9.966, 2.437, 20.719], [8.53, 0.689, 18.926], [1.994, 9.433, 20.929], [4.441, 2.471, 18.619], [4.654, 5.966, 18.685], [2.853, 2.426, 17.34], [9.636, 5.992, 18.533], [8.251, 9.49, 17.001], [3.459, 9.431, 22.326], [6.124, 0.688, 21.224], [7.239, 2.44, 20.927], [4.711, 5.938, 20.742], [6.124, 7.686, 21.225], [3.325, 4.474, 18.596], [4.754, 0.685, 22.699], [4.903, 1.897, 11.25], [7.569, 4.188, 22.743], [9.631, 9.422, 18.589], [5.827, 4.187, 19.098], [0.555, 4.081, 19.07], [7.236, 9.438, 20.93], [5.82, 5.868, 17.079], [3.459, 2.431, 22.326], [8.716, 2.437, 22.307], [10.008, 7.687, 22.674], [7.568, 0.69, 22.742], [9.964, 5.936, 20.719], [3.458, 5.932, 22.324], [4.711, 9.437, 20.743], [0.546, 7.691, 19.108], [1.925, 0.588, 17.333], [2.311, 7.681, 22.743], [0.334, 2.742, 16.761], [2.311, 4.182, 22.742], [4.754, 7.683, 22.7], [0.879, 0.682, 21.207], [4.5, 5.902, 14.312], [1.808, 7.783, 17.456], [0.879, 4.182, 21.204], [3.387, 0.619, 18.852], [2.311, 0.681, 22.747], [7.073, 4.221, 17.113], [8.716, 5.936, 22.307], [1.755, 4.161, 17.388], [3.07, 9.422, 17.012], [10.009, 4.183, 22.675], [8.528, 7.704, 18.755], [10.006, 0.686, 22.675], [4.754, 4.185, 22.701], [8.55, 4.183, 18.546], [4.712, 2.438, 20.744], [5.85, 0.688, 19.108], [5.821, 2.431, 17.141], [4.466, 9.411, 18.589], [3.334, 7.591, 18.778], [1.994, 2.43, 20.929], [7.073, 7.736, 17.126], [0.878, 7.683, 21.205], [8.715, 9.436, 22.307], [7.071, 0.643, 17.5], [7.238, 5.937, 20.928], [2.061, 0.765, 15.344], [8.345, 2.162, 16.884], [7.569, 7.686, 22.741], [6.124, 4.187, 21.225], [9.964, 9.436, 20.719], [3.455, 0.25, 12.719], [0.573, 0.813, 18.946], [2.632, 4.33, 15.494], [5.902, 7.722, 18.982], [8.36, 6.119, 16.861], [8.128, 6.055, 14.705], [1.829, 2.54, 14.466], [9.938, 1.57, 13.749], [7.66, 4.174, 15.182], [9.282, 2.954, 15.123], [9.724, 7.609, 11.402], [6.582, 7.469, 14.941], [3.653, 5.468, 11.625], [9.474, 2.238, 8.418], [3.289, 9.817, 15.013], [9.71, 4.433, 10.67], [6.556, 2.89, 11.726], [2.233, 1.641, 10.823], [0.692, 5.969, 17.2]]}, "structure_after_r2SCAN": {"cell_angstrom": [10.5, 10.5, 28.0], "elements": "O Si Si Si O O O Si O O O O O O O Si O O Si Si O O Si O O Si O O Si O Si O Si O Si O O O Si O O O O O Si Si O O O Si O O O O Si O O Si O O O O O Si O Si O Si Si Si O O O O Hf O O O Hf Hf O Hf O Hf Hf O O Hf O O O O Hf O O O O Hf Hf O O O Hf O O Hf O O O O Hf O Hf Hf O O Hf Hf Hf O O O O O O O O O Hf O O Hf Hf Hf Hf O O O O Hf O O O O O O Li In O O In In O O Li Li Li In O O", "tags": "0001010110010101001110110111000101111000000100001001010101111010110001011212121111122222121211121222222211212221121212112122121111212212112221111111111111111111", "positions_angstrom": [[7.743, 0.365, 5.586], [9.655, 6.299, 8.205], [7.18, 1.645, 6.462], [7.221, 9.916, 11.685], [1.966, 5.513, 5.789], [2.618, 4.163, 9.629], [10.245, 7.582, 7.42], [2.085, 8.47, 10.1], [10.517, 3.089, 9.782], [6.762, 8.245, 5.392], [7.498, 1.3, 8.04], [9.609, 6.402, 12.956], [8.402, 5.485, 7.555], [8.561, 3.121, 11.936], [0.429, 5.288, 8.127], [0.422, 5.512, 13.143], [3.124, 0.401, 6.813], [3.268, 7.054, 7.551], [5.098, 7.271, 13.762], [2.281, 5.392, 10.652], [5.664, 9.804, 11.996], [9.973, 4.476, 5.835], [3.414, 1.827, 11.938], [5.562, 7.032, 12.236], [5.882, 6.712, 7.38], [5.08, 5.9, 11.168], [7.368, 10.157, 10.084], [10.242, 1.0, 11.139], [1.796, 0.036, 7.683], [5.55, 1.588, 6.262], [4.544, 6.226, 8.137], [0.735, 8.851, 10.86], [3.195, 3.532, 8.229], [9.279, 6.498, 9.739], [2.797, 5.632, 14.856], [6.16, 4.746, 11.204], [2.746, 2.95, 12.84], [1.057, 1.199, 8.577], [6.973, 10.341, 8.588], [4.412, 6.795, 5.253], [4.245, 4.676, 7.755], [9.366, 8.758, 5.401], [4.045, 2.17, 8.338], [2.071, 6.831, 9.906], [7.913, 9.271, 5.981], [8.308, 4.665, 6.158], [7.144, 5.593, 5.354], [2.264, 9.379, 8.728], [2.725, 6.239, 16.385], [2.872, 6.86, 5.973], [5.365, 10.351, 8.23], [8.076, 8.671, 12.096], [7.734, 9.245, 7.63], [3.406, 8.803, 11.008], [6.051, 6.814, 5.768], [0.97, 5.142, 11.616], [7.751, 3.126, 6.132], [9.178, 1.637, 12.192], [0.038, 4.181, 13.972], [5.331, 9.42, 16.668], [4.07, 8.573, 13.646], [1.903, 3.441, 7.217], [7.769, 0.789, 12.371], [0.908, 4.65, 6.694], [4.885, 6.515, 9.672], [4.127, 9.485, 12.26], [0.64, 10.018, 6.712], [0.274, 8.526, 6.221], [4.538, 0.976, 7.38], [0.836, 1.779, 10.143], [1.712, 7.989, 5.583], [1.609, 6.308, 13.958], [0.099, 9.26, 16.764], [1.473, 5.856, 20.506], [9.207, 2.367, 18.149], [9.446, 2.361, 20.3], [8.037, 0.651, 18.481], [1.474, 9.357, 20.509], [3.929, 2.359, 18.226], [4.074, 5.897, 18.216], [2.269, 2.316, 17.084], [9.167, 5.848, 18.119], [7.801, 9.429, 16.623], [2.939, 9.356, 21.907], [5.604, 0.613, 20.805], [6.719, 2.364, 20.508], [4.191, 5.862, 20.323], [5.604, 7.611, 20.805], [2.851, 4.292, 18.392], [4.234, 0.61, 22.28], [4.942, 2.142, 11.569], [7.05, 4.113, 22.324], [9.158, 9.369, 18.167], [5.358, 4.09, 18.61], [0.047, 4.055, 18.665], [6.716, 9.362, 20.51], [5.404, 5.797, 16.718], [2.939, 2.355, 21.907], [8.196, 2.361, 21.888], [9.488, 7.611, 22.254], [7.048, 0.614, 22.322], [9.445, 5.86, 20.3], [2.938, 5.856, 21.905], [4.191, 9.361, 20.324], [0.055, 7.608, 18.702], [1.474, 0.406, 16.963], [1.791, 7.605, 22.323], [-0.15, 2.798, 16.398], [1.791, 4.106, 22.323], [4.235, 7.607, 22.28], [0.359, 0.606, 20.788], [4.228, 5.984, 14.245], [1.336, 7.648, 17.151], [0.359, 4.106, 20.785], [2.914, 0.466, 18.443], [1.791, 0.606, 22.328], [6.545, 4.102, 16.791], [8.196, 5.86, 21.887], [1.369, 4.135, 17.055], [2.633, 9.197, 16.59], [9.49, 4.108, 22.256], [8.078, 7.579, 18.305], [9.487, 0.611, 22.255], [4.235, 4.11, 22.281], [8.016, 4.08, 18.224], [4.192, 2.363, 20.324], [5.368, 0.61, 18.677], [5.283, 2.333, 16.698], [4.007, 9.29, 18.192], [2.803, 7.56, 18.534], [1.474, 2.355, 20.509], [6.636, 7.645, 16.803], [0.359, 7.607, 20.785], [8.195, 9.36, 21.888], [6.59, 0.583, 17.07], [6.718, 5.861, 20.508], [1.719, 0.67, 15.048], [7.828, 2.206, 16.469], [7.049, 7.61, 22.322], [5.604, 4.112, 20.806], [9.444, 9.361, 20.3], [3.399, 0.351, 12.725], [0.059, 0.717, 18.518], [2.431, 4.112, 15.225], [5.391, 7.614, 18.586], [7.912, 5.856, 16.42], [7.791, 6.083, 14.4], [1.373, 2.45, 14.2], [9.877, 1.628, 13.664], [7.034, 3.962, 14.47], [8.89, 3.086, 14.8], [9.649, 7.712, 11.344], [6.356, 7.474, 14.729], [3.564, 5.502, 11.625], [9.783, 2.277, 8.31], [2.984, 9.87, 14.698], [9.594, 4.388, 10.714], [6.494, 3.188, 12.42], [2.338, 1.584, 10.712], [0.21, 5.905, 16.781]]}, "run_times": ["melt and quench of 2 cells with the learned potential PET-MAD, 64 runs (160 atoms): 4,083 to 8,524 s each on 4 vCPUs (AMD EPYC).", "r²SCAN relaxation, 127 runs (160 atoms): 105 to 904 s each on 16 vCPUs (AMD EPYC, Intel Xeon).", "HSE06 single point, 4 runs (160 atoms): 442 to 1,433 s each on 16 vCPUs (AMD EPYC, Intel Xeon)."]}